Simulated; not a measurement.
{"formula": "CuZn2MnS4", "space_group": "I-42m", "property": "optical response and colour of a metal", "method": {"name": "r²SCAN", "program": "dft", "known_error": "In our tests on 21 metals, its reflectance near 633 nm missed the measured one by 4 percentage points in the median, but by 19 to 28 in copper, TiN and AuAl₂, and in an earlier test by 38 in VN."}, "notes": ["The spectrum is that of independent particles, without local fields or spin–orbit coupling. The free electrons' damping isn't calculated, but taken as 0.1 eV. The transitions between bands are smeared by 0.1 eV, and their lifetimes, which would smooth peaks and dips, are left out.", "A reflectance is a flat surface's at normal incidence, and the colour is that of its mirror reflection in daylight. They and ε are means over polarisations. The film is free-standing and has that mean ε, and the sunlight is AM1.5G. The sphere is far smaller than the wavelength, and a value for a range is a mean over photon energy.", "These are the figures of the magnetic order that is given, and can change much with that order. The plasma energy and colour can be far off if the moments are false.", "The lowest plasmon is taken as the first energy at which ε₁ rises through zero with an ε₂ under 2, or under 5 if that zero is sharp. The strongest peak of energy loss can lie far higher.", "The remaining notes are on the crystal's structure and ground state.", "Without a U, r²SCAN can turn an insulating sulfide or selenide with moments into a metal, as r²SCAN did GaV₄S₈ in our tests, though most such metals had no gap in HSE06 either.", "r²SCAN can give a metal moments that are too large, or that the real one lacks, and can choose the wrong order."], "caution": "The crystal's structure or ground state is in some doubt; see the notes after the results.", "structure": {"cell": {"a": 5.304, "c": 10.976}, "sites": [["Cu", "2a", 0, 0, 0], ["Zn", "4d", 0, 0.5, 0.25], ["Mn", "2b", 0, 0, 0.5], ["S", "8i", 0.2446, 0.2446, 0.1245]], "relaxed_in": "r²SCAN", "starting_structure": "a calculated one from the Alexandria database"}, "values": {"unscreened_plasma_energy_of_free_electrons_eV": 2.32, "least_unscreened_plasma_energy_over_polarisations_eV": 1.8, "polarisation_of_plasmon_and_onset": "across c", "lowest_plasmon_eV": 1.42, "interband_onset_eV": null, "width_of_clear_window_above_plasmon_eV": 1.43, "reflectance_percent": {"450 nm": 19, "550 nm": 14, "633 nm": 11, "650 nm": 11}, "permittivity_at_633_nm": {"ε1": 4.0, "ε2": 0.61}, "interband_ε2": {"0.5 eV": 14, "0.75 eV": 7.4, "1 eV": 3.4, "1.25 eV": 1.7, "1.5 eV": 0.67, "2 eV": 0.56, "3 eV": 2.4, "5 eV": 4.8}, "colour_CIELAB": {"L*": 44, "a*": 0, "b*": -11, "C*": 11}, "sunlight_absorbed_by_an_opaque_piece_percent": 74, "daylight_through_a_10_nm_film_percent": 89, "width_of_hyperbolic_range_eV": 0.0, "absorption_of_a_small_sphere_in_water_um2_per_um3": {"400 to 700 nm": 2.8, "700 to 1350 nm": 16}, "mean_interband_ε2_from_800_to_2500_nm": 4.6}, "ground_state": {"method": "r²SCAN", "program": "dft", "energy_above_hull_meV_per_atom": 37, "magnetic_order": "ferromagnetic"}, "notes_on_the_results": {"notes": ["The free electrons' plasma energy is 2.32 eV (2.5 across c and 1.8 along c). The plasmon is given for light polarised across c, where the crystal conducts best. With the transitions between bands, the lowest plasmon lies at 1.42 eV, where that polarisation's ε₁ rises through zero and ε₂, with the free electrons' part, is 0.87. By axis, the lowest plasmons are: 1.42 eV across c and none under 8 eV (a zero at 1.04 eV is too damped) along c.", "Up to 8 eV, the mean ε₂ of the transitions between bands has local peaks of 0.79 at 2.2 eV, 4.7 at 3.5 eV and 7.7 at 5.8 eV. For light polarised across c, the ε₂ of the transitions between bands is already over 1 at 0.3 eV, the lowest energy that is looked at, so no onset is given. But it falls under 1 higher up. Counting only energies below 5 eV, it stays there longest from 1.33 eV, and that stretch ends at 2.85 eV. It stays under 1 from the plasmon up to 2.85 eV, which is a clear window of 1.43 eV.", "At 633 nm, depending on the polarisation, it reflects 10% across c and 13% along c, a contrast of 3 points.", "Between 0.5 and 5 eV, a small sphere of it in water absorbs with its most prominent peak at 1.20 eV, where its cross-section for each volume is 39 μm² per μm³ and ε is −2.7 + 2.2i for the polarisation that absorbs most. The sphere's plasmon needs ε₁ near −3.5 and a small ε₂.", "From 1.04 eV to 1.42 eV, ε₁ is negative for one polarisation and positive for another. But to count as hyperbolic it has to be larger in size than ε₂ in both, and no such range is 0.05 eV wide. Within that stretch it comes nearest at 1.33 eV, where ε is −1.0 + 1.3i across c and 1.7 + 2.0i along c.", "The remaining notes are on the crystal's structure and ground state.", "The Mn ions lie on a symmetry axis and, by a rough count from the net moment, may have their d level partly filled. Uniform strains that split it led to no clearly lower state, but no run started from a Jahn–Teller distortion that alternates from ion to ion. So r²SCAN could have missed a gap that needs such a distortion, or an order of the orbitals or charges."]}, "run_times": {"this_property": ["r²SCAN single point with independent-particle optics (8 atoms, 600 k-points, 95 bands, k·p interpolation between the k-points, spin-polarised): 2.7 min on 4 vCPUs (AMD EPYC)."]}}